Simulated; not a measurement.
{"formula": "Hf8C2N3", "space_group": "C2/m", "property": "Bader charges", "method": {"name": "r²SCAN, with Bader's analysis of the density", "program": "our DFT code", "known_error": "In our tests on over 100 crystals, our DFT code's and VASP's mean charges of an element differed by 0.01 e in the median, and by about 0.3 e at most, in perchlorates, where our DFT code's match a calculation with all the electrons."}, "notes": ["Sites are numbered by element in the order of the structure's list, and are given only where an element's atoms differ by 0.05 e or more.", "A Bader charge is not an oxidation state: in a salt it's usually smaller, and in an alloy it also counts how the atoms share the space.", "Our own script averages the atoms' charges, and gives any maximum of the density on a bond between two like atoms of a non-metal or metalloid to those atoms.", "Electrons between the atoms, as in an electride, count as an atom's unless the density has a maximum there.", "The values leave out spin–orbit coupling."], "structure": {"cell": {"a": 10.569, "b": 6.463, "c": 5.547, "beta": 91.19}, "sites": [["Hf", "4i", 0.1171, 0, 0.6769], ["Hf", "4i", 0.3788, 0, 0.3396], ["Hf", "8j", 0.129, 0.2452, 0.1654], ["C", "4i", 0.2583, 0, 0.002], ["N", "2a", 0, 0, 0], ["N", "4h", 0, 0.248, 0.5]], "relaxed_in": "r²SCAN", "starting_structure": "a calculated one from the Alexandria database"}, "values": {"mean_charges_e": {"Hf": 1.32, "C": -2.31, "N": -1.98}, "charges_of_unlike_sites_e": {"Hf1": 1.43, "Hf2": 1.04, "Hf3": 1.4, "N1": -1.92, "N2": -2.01}, "mean_basin_volumes_Å3": {"Hf": 15.6, "C": 14.0, "N": 12.1}}, "ground_state": {"method": "r²SCAN", "program": "our DFT code", "energy_above_hull_meV_per_atom": 90, "magnetic_order": "none"}, "run_times": {"this_property": ["Our DFT code, r²SCAN single point with Bader charges (13 atoms, 504 k-points): 32 s on 16 vCPUs (AMD EPYC)."]}}